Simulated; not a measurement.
{"formula": "K2NaGaBr4", "space_group": "P2/m", "property": "spin–orbit splittings at the band edges", "method": {"name": "r²SCAN with spin–orbit coupling", "program": "dft", "known_error": "In our tests on 11 semiconductors with no atom heavier than tellurium, r²SCAN's split-off energies were typically 5% under the measured ones (in Carrier and Wei, arXiv:cond-mat/0403409), while its gaps are usually too narrow, and its spin splittings have had only one test against measurement (Sakano et al., arXiv:1205.3005)."}, "notes": ["The bands, and so the gap, were made self-consistent with spin–orbit coupling, with no atom moved.", "The crystal has an inversion, which with time reversal keeps every level twofold, so no band's spins are split.", "Coordinates of k are in the reciprocal axes of the conventional cell.", "The remaining notes are on the crystal's structure and ground state.", "The gap of a halide in r²SCAN+rVV10 is typically 25 to 35% too narrow, by our tests."], "structure": {"cell": {"a": 7.705, "b": 4.452, "c": 7.769, "beta": 109.31}, "sites": [["K", "1a", 0, 0, 0], ["K", "1f", 0, 0.5, 0.5], ["Na", "1e", 0.5, 0.5, 0], ["Ga", "1g", 0.5, 0, 0.5], ["Br", "2m", 0.2716, 0, 0.7648], ["Br", "2n", 0.267, 0.5, 0.2468]], "relaxed_in": "r²SCAN+rVV10", "starting_structure": "a calculated one from the Alexandria database"}, "values": {"r²SCAN_gap_without_the_coupling_eV": 3.6, "r²SCAN_gap_with_the_coupling_eV": 3.58, "valence_top_at": "zone-boundary point k = (0, 0, 0.5)", "conduction_bottom_at": "zone-boundary point k = (0.5, 0, 0)", "valence_spin_splitting_meV": 0, "valence_spin_splitting_coefficient_α_eV_Å": 0, "conduction_spin_splitting_meV": 0, "conduction_spin_splitting_coefficient_α_eV_Å": 0}, "ground_state": {"method": "r²SCAN+rVV10", "program": "dft", "energy_above_hull_meV_per_atom": 79, "magnetic_order": "none"}, "notes_on_the_results": {"notes": ["Without the coupling, neither edge is a threefold level that lies clear of the other bands, so no split-off energy is given."]}, "run_times": {"this_property": ["r²SCAN single point, 2 runs (8 atoms): 11 s (36 k-points) and 21 s (144 k-points) on 4 vCPUs (Intel Xeon).", "r²SCAN single point with band energies, 2 runs (8 atoms, 36 k-points): 15 s (bands at 96 k-points) and 15 s (bands at 34 k-points) on 4 vCPUs (Intel Xeon).", "r²SCAN+SOC single point with band energies (8 atoms, 36 k-points, with a search for the band edges over many further k-points): 10 s on 16 vCPUs (Intel Xeon).", "Together these used 6.8 vCPU-minutes."]}}